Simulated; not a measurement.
{"formula": "BaPu2Se4", "space_group": "Cmcm", "property": "orbital make-up of the electronic states", "method": {"name": "r²SCAN+rVV10, with Löwdin's projections of the states", "program": "our DFT code", "known_error": "In our tests on 61 crystals, our DFT code and VASP agreed within 0.05 eV on a centre and 1 point on a share nine times in ten, but another choice of orbitals often changes a share by 10 to 60% of itself, and typically moves a centre by 0.1 eV, or by 0.3 for an early metal's d and 0.7 for a metal's p."}, "notes": ["Our DFT code projects the states on free atoms' orbitals, made orthogonal by Löwdin's method, and our own script averages over energy, so counts and shares are approximate.", "A shell's centre is the mean energy of the middle 80% of its filled states, over all its element's atoms, and its marks are the means around their 10% and 90% points. Its count includes its share of the bonds, so a formally empty shell has one too.", "Energies are from the valence-band top, and states are counted down to −12 eV, or −17 for Ba 5p, Pu 6d and Se 4p. A shell may have gaps between its marks, so its centre is a mean and needn't be a level. Weight in a distant band can pull a mark far out, and the centre too.", "In reality the 5f states of Pu are much changed by spin–orbit coupling and by correlation, which are left out, so their figures are only a rough guide.", "The shares of the highest filled and the lowest empty state are means over any states that are degenerate with them. Those within 0.3 eV can differ, since a flatter band nearby can outweigh that state.", "The rest of the states lies in shells that aren't named, such as most elements' outer s, or in no orbital, as between the atoms. Most metals' empty p shells aren't projected on, so their neighbours' counts and shares take in part of that weight.", "The empty d shell of Ba is projected on for the shares, and not for the counts.", "The d shells of Ba and Pu are wide enough to take in part of the neighbours' states, so their weight in the filled states can be too high.", "These states are calculated without spin–orbit coupling, which would split Ba 5p and Se 4p, and could mix or swap the make-up of the band edges.", "The remaining notes are on the crystal's structure and ground state.", "A partly filled 5f shell has several states in r²SCAN, and a calculation can end in one that is up to 0.1 eV per atom above the lowest, with another gap and another ranking of the magnetic orders.", "r²SCAN puts the filled 5f levels of plutonium too high and the empty ones too low, so the real gap may be much wider than r²SCAN's.", "The ground state's two gaps alone don't show whether spin–orbit coupling has inverted the bands.", "With spin–orbit coupling a gap in r²SCAN+rVV10 is usually too narrow, unless the bands are inverted, so it needn't be nearer the real one than the gap without.", "r²SCAN+rVV10 can choose the wrong magnetic order, or give one to a crystal that really has none."], "caution": "The crystal's structure or ground state is in some doubt; see the notes after the results.", "structure": {"cell": {"a": 4.286, "b": 13.977, "c": 14.19}, "sites": [["Ba", "4c", 0, 0.1116, 0.25], ["Pu", "8f", 0, 0.3665, 0.0658], ["Se", "4a", 0, 0, 0], ["Se", "4c", 0, 0.4432, 0.25], ["Se", "8f", 0, 0.2669, 0.6142]], "relaxed_in": "r²SCAN+rVV10", "starting_structure": "a calculated one from the Alexandria database"}, "values": {"filled_shells": {"Ba 5p": {"electrons_per_atom": 6.0, "centre_eV": -12.98, "lower_mark_eV": -13.5, "upper_mark_eV": -11.9}, "Pu 6d": {"electrons_per_atom": 2.0, "centre_eV": null, "lower_mark_eV": null, "upper_mark_eV": -1.6}, "Pu 5f": {"electrons_per_atom": 5.3, "centre_eV": -0.63, "lower_mark_eV": -1.9, "upper_mark_eV": -0.1}, "Se 4p": {"electrons_per_atom": 4.7, "centre_eV": -2.38, "lower_mark_eV": -3.6, "upper_mark_eV": -1.2}}, "shares_within_0.3_eV_of_the_valence_band_top_percent": {"Pu 5f": 92, "Se 4p": 6, "Pu 6d": 1, "the rest": 1}, "shares_within_0.3_eV_of_the_conduction_band_bottom_percent": {"Pu 5f": 88, "Pu 6d": 6, "Se 4p": 3, "Ba 5d": 1, "the rest": 1}, "shares_of_the_highest_filled_state_percent": {"Pu 5f": 80, "Se 4p": 16, "Pu 6d": 2, "Ba 5d": 1, "the rest": 1}, "shares_of_the_lowest_empty_state_percent": {"Pu 6d": 62, "Pu 5f": 19, "Ba 5d": 10, "Se 4p": 5, "the rest": 4}, "other_spins_edge_below_the_valence_band_top_eV": 0.04, "other_spins_edge_above_the_conduction_band_bottom_eV": 0.2, "top_and_bottom_have_opposite_spins": false}, "ground_state": {"method": "r²SCAN+rVV10", "program": "our DFT code", "energy_above_hull_meV_per_atom": 21, "magnetic_order": "ferrimagnetic"}, "notes_on_the_results": {"notes": ["Part of Pu 6d lies far down, among the s bands, which pull its lower mark down to −12.6 eV, and can pull its centre too, which comes out at −4.26 eV, so neither is given as a value.", "The highest energy at which Ba 5p holds most of the states is −12.76 eV, with no empty range between that and the next filled states.", "The remaining notes are on the crystal's structure and ground state.", "The crystal lies 21 meV per atom above another structure of this formula, one built by analogy with a form of BaLu₂Se₄, in space group Pnma.", "The ground state's moments on plutonium are the spins alone, without the orbital moments that spin–orbit coupling brings. The real moments on plutonium, and their order, may be quite different, or they may vanish.", "Relaxing the crystal in its magnetic order failed or led to another order, so its structure is not its own minimum.", "A distortion to a lower symmetry strains the crystal by up to 0.5% and shifts atoms by up to 0.04 Å, which is averaged out in the structure that is given."]}, "run_times": {"this_property": ["Our DFT code, r²SCAN+rVV10 single point with density of states, with its SCF unconverged, 2 runs (28 atoms, 60 k-points, 224-point k-mesh for the density of states, spin-polarised): 16 to 51 min each on 16 vCPUs.", "Our DFT code, r²SCAN+rVV10 single point with density of states, 2 runs (28 atoms, 60 k-points, 224-point k-mesh for the density of states, spin-polarised): 89 min to 1.7 h each on 32 vCPUs (Intel Xeon).", "Together these used 119 vCPU-hours.", "Of these, the runs added for the analysis of the shells (methods run: r²SCAN+rVV10) used 61 vCPU-hours.", "Of these, the runs added for the analysis of the band edges (methods run: r²SCAN+rVV10) used 58 vCPU-hours.", "A calculation may also rest on runs that weren't added for it."]}}